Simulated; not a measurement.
{"formula": "InAlAs2", "space_group": "I-42d", "property": "phonon spectrum", "method": {"name": "harmonic phonons by finite displacements in r²SCAN+rVV10", "program": "The DFT code for the forces and phonopy 4.13 for the interpolation, with our own scripts for the force constants and sums", "known_error": "In our tests of r²SCAN on insulators without moments, the highest optical frequency at Γ, without any longitudinal shift, was typically 1.3% from the measured one (91 crystals) and the entropy at 298 K 1.2% (62), with nine in ten within about 6 and 4%, but one soft polar mode was 30% too low."}, "notes": ["The force constants are from frozen waves at 4 distinct wavevectors, on a superlattice that is at least 11 Å across.", "The LO–TO splitting is from Born charges and ε∞ found by perturbation theory with r²SCAN.", "The optical frequencies at Γ are without the shift of the longitudinal modes.", "The sums over the modes are given whether or not the crystal survives to each temperature, and leave out anharmonicity and thermal expansion.", "An instability between the calculated wavevectors could be missed, as could a weak one to a uniform strain.", "The Debye temperature is that of a Debye spectrum with the same mean frequency, and can lie far from the usual one, which rests on the sound waves.", "The dispersion's lines are in the reciprocal axes of the conventional cell, and run from Γ up to the wave that doubles the primitive cell. A point with * is interpolated, which is least sure for the lowest branches, and can make a real mode imaginary. At ζ = 0 the longitudinal modes have their shift for that direction.", "Wavevectors q are in the reciprocal axes of the conventional cell.", "The remaining notes are on the crystal's structure and ground state.", "The gap in r²SCAN+rVV10 is typically 20 to 30% too narrow, by our tests."], "structure": {"cell": {"a": 5.871, "c": 11.689}, "sites": [["In", "4a", 0, 0, 0], ["Al", "4b", 0, 0, 0.5], ["As", "8d", 0.2761, 0.25, 0.125]], "relaxed_in": "r²SCAN+rVV10", "starting_structure": "a calculated one from the Alexandria database"}, "values": {"has_imaginary_modes": false, "highest_frequency_cm-1": 376, "optical_frequencies_at_gamma_cm-1": [66, 66, 86, 93, 117, 117, 188, 190, 195, 195, 214, 215, 215, 217, 220, 329, 329, 348, 348, 356, 360], "highest_longitudinal_frequency_at_gamma_cm-1": 376, "frequencies_at_zone_boundary_cm-1": {"q = (1/2, 1/2, 0)": [51, 51, 54, 54, 70, 70, 105, 105, 158, 158, 192, 192, 209, 209, 216, 216, 221, 221, 340, 340, 347, 347, 361, 361], "q = (0, 0, 1)": [53, 53, 63, 63, 69, 69, 95, 95, 136, 136, 207, 207, 207, 207, 213, 213, 222, 222, 335, 335, 354, 354, 367, 367], "q = (1/2, 0, 1/2)": [56, 65, 68, 76, 79, 90, 109, 113, 133, 147, 175, 186, 204, 204, 219, 222, 223, 225, 334, 341, 345, 348, 350, 359]}, "dispersion_cm-1": {"(ζ, 0, 0)": {"ζ = 0": [0, 0, 0, 66, 66, 86, 93, 117, 119, 188, 190, 195, 199, 214, 215, 217, 220, 220, 329, 330, 348, 356, 360, 368], "ζ = 1/4*": [36, 43, 59, 68, 75, 84, 91, 115, 119, 175, 180, 201, 203, 208, 215, 217, 221, 222, 331, 334, 347, 351, 353, 366], "ζ = 1/2*": [54, 65, 68, 70, 88, 95, 101, 111, 129, 160, 166, 192, 196, 208, 219, 223, 224, 224, 335, 341, 345, 346, 349, 361], "ζ = 3/4*": [57, 61, 66, 69, 75, 81, 97, 102, 142, 143, 178, 196, 202, 211, 219, 220, 224, 224, 336, 340, 348, 356, 358, 358], "ζ = 1": [53, 53, 63, 63, 69, 69, 95, 95, 136, 136, 207, 207, 207, 207, 213, 213, 222, 222, 335, 335, 354, 354, 367, 367]}, "(ζ, ζ, 0)": {"ζ = 0": [0, 0, 0, 66, 66, 86, 93, 117, 119, 188, 190, 195, 199, 214, 215, 217, 220, 220, 329, 330, 348, 356, 360, 368], "ζ = 1/8*": [22, 30, 46, 66, 72, 84, 91, 116, 118, 180, 184, 202, 204, 209, 212, 215, 220, 225, 331, 331, 348, 354, 356, 366], "ζ = 1/4*": [41, 55, 63, 70, 81, 81, 90, 112, 118, 176, 183, 194, 207, 210, 213, 214, 222, 226, 334, 335, 348, 352, 353, 360], "ζ = 3/8*": [52, 53, 64, 65, 67, 77, 95, 113, 133, 177, 185, 190, 207, 212, 215, 218, 221, 221, 335, 342, 349, 350, 357, 358], "ζ = 1/2": [51, 51, 54, 54, 70, 70, 105, 105, 158, 158, 192, 192, 209, 209, 216, 216, 221, 221, 340, 340, 347, 347, 361, 361]}, "(0, 0, ζ)": {"ζ = 0": [0, 0, 0, 66, 66, 86, 95, 117, 117, 188, 190, 195, 195, 214, 215, 215, 217, 229, 329, 329, 348, 348, 360, 376], "ζ = 1/4*": [18, 18, 32, 66, 66, 84, 94, 114, 114, 190, 192, 198, 198, 202, 215, 215, 224, 228, 330, 330, 348, 348, 360, 376], "ζ = 1/2*": [36, 36, 59, 65, 65, 77, 95, 106, 106, 183, 196, 198, 202, 202, 214, 214, 226, 227, 332, 332, 350, 350, 362, 374], "ζ = 3/4*": [48, 48, 63, 63, 69, 71, 98, 98, 110, 161, 203, 204, 206, 206, 214, 214, 223, 225, 334, 334, 353, 353, 364, 371], "ζ = 1": [53, 53, 63, 63, 69, 69, 95, 95, 136, 136, 207, 207, 207, 207, 213, 213, 222, 222, 335, 335, 354, 354, 367, 367]}}, "density_of_states": {"bin_width_cm-1": 20, "percent_of_modes": [0, 1, 7, 13, 7, 7, 1, 2, 6, 6, 15, 9, 0, 0, 0, 0, 6, 17, 2]}, "mean_frequency_cm-1": 194, "mean_frequency_by_element_cm-1": {"In": 123, "Al": 300, "As": 176}, "debye_temperature_of_the_mean_frequency_K": 372, "widest_gap_cm-1": 100, "branch_groups": [{"branches": 18, "range_cm-1": [0, 229], "kinetic_energy_percent": {"As": 60, "In": 33}}, {"branches": 6, "range_cm-1": [329, 376], "kinetic_energy_percent": {"Al": 80, "As": 20}}], "zero_point_energy_meV_per_atom": 36.0, "vibrational_free_energy_meV_per_atom": {"50 K": 35, "100 K": 31, "200 K": 13, "298 K": -16, "600 K": -146, "1000 K": -377}, "vibrational_entropy_J_per_K_mol_atoms": {"50 K": 4.1, "100 K": 11.3, "200 K": 23.6, "298 K": 32.3, "600 K": 48.9, "1000 K": 61.5}, "isochoric_heat_capacity_J_per_K_mol_atoms": {"50 K": 7.1, "100 K": 14.2, "200 K": 20.7, "298 K": 22.8, "600 K": 24.4, "1000 K": 24.7}, "isochoric_specific_heat_at_298_K_J_per_g_K": 0.313, "mean_on_site_force_constant_N_per_m": {"In": 136, "Al": 158, "As": 166}, "rms_displacement_along_one_axis_at_298_K_Å": {"In": 0.103, "Al": 0.096, "As": 0.092}, "rms_displacement_along_one_axis_at_0_K_Å": {"In": 0.041, "Al": 0.052, "As": 0.042}, "rms_displacement_by_axis_at_298_K_Å": {"In": {"c": 0.104, "perpendicular to c": 0.103}, "Al": {"c": 0.095, "perpendicular to c": 0.096}, "As": {"c": 0.092, "perpendicular to c": 0.093}}}, "ground_state": {"method": "r²SCAN+rVV10", "program": "dft", "energy_above_hull_meV_per_atom": 0, "magnetic_order": "none"}, "notes_on_the_results": {"notes": ["The zone's boundary is listed only where a wave doubles the cell. The softest mode there has 59% of its kinetic energy on In and 38% on As. In moves furthest.", "The remaining notes are on the crystal's structure and ground state.", "An estimate puts this formula's other structure higher. It rests on a stored DFT result in the DFT code's r²SCAN, shifted by a fit to the scale of the DFT code's r²SCAN+rVV10. Only the shift depends on a structure that a learned potential relaxed."]}, "run_times": {"this_property": ["r²SCAN+rVV10 single point, 9 runs (8 atoms, 128 k-points): 14 to 54 s each on 4 vCPUs, summing to 5.7 min.", "r²SCAN+rVV10 single point, 23 runs (16 atoms, 64 k-points): 12 to 21 s each on 16 vCPUs (AMD EPYC), summing to 6.5 min.", "r²SCAN DFPT permittivity and Born charges with their ground state (8 atoms, 147 k-points, 8×8×8 k-mesh for the density and further k-points of its own for the field's response): 35 s on 16 vCPUs (AMD EPYC).", "phonopy, phonon spectrum and thermal properties from given force constants (8 atoms): 2 s on 4 vCPUs (AMD EPYC).", "phonopy, phonon density of states from given force constants (8 atoms): 2 s on 4 vCPUs (Intel Xeon).", "phonopy, phonon dispersion from given force constants (8 atoms): 1 s on 4 vCPUs (Intel Xeon).", "Together these used 2.3 vCPU-hours."]}}